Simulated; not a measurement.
{"formula": "Lu2O3", "space_group": "Ia-3", "property": "surface energy and band edges", "of": {"face": "(1 1 1)", "termination": "3 O, with 3 O at 0.26 Å and 3 O at 0.39 Å beneath it as cut"}, "method": {"name": "r²SCAN on a slab", "program": "dft", "known_error": "In our r²SCAN tests on ten faces, ionisation energies were 0.8 eV too low on average and up to 1.7 (MgO and ZnO), and seven faces' affinities 0.4 eV off on average and up to 1.2; the surface energy is untested."}, "notes": ["The band edges are the crystal's own, and leave out the face's states in the gap.", "The cut breaks 12.9 Lu–O (2.19 to 2.29 Å) bonds per nm², for the two new faces together.", "The slab is bare and stoichiometric. A learned potential (PET-OMat) chose its cut and starting positions, from which r²SCAN relaxed it, with its middle held. A reconstruction may have been missed.", "The remaining notes are on the crystal's structure and ground state.", "The gap in r²SCAN is typically 20 to 30% too narrow, by our tests."], "caution": "The crystal's structure or ground state is in some doubt; see the notes after the results.", "structure": {"cell": {"a": 10.358}, "sites": [["Lu", "8a", 0, 0, 0], ["Lu", "24d", 0.2831, 0, 0.25], ["O", "48e", 0.0975, 0.1417, 0.6298]], "relaxed_in": "r²SCAN", "starting_structure": "a calculated one from the Materials Project", "slab": {"atoms": 240, "thickness_A": 17.9, "surface_cell": {"a": 14.65, "b": 14.65, "gamma": 60.0}}}, "values": {"surface_energy_J_per_m2": 1.17, "ionisation_energy_eV": 6.08, "electron_affinity_eV": 1.98, "gap_at_face_eV": 3.35, "filled_surface_states_above_valence_top_eV": 0.4, "empty_surface_states_below_conduction_bottom_eV": 0.35, "tensile_surface_stress_averaged_over_directions_N_per_m": 1.1, "outer_atoms_move_out_from_slab_middle_A": {"O": -0.06}}, "measured": ["Measured on Lu2O3 (Ia-3): electron affinity 2 eV."], "ground_state": {"method": "r²SCAN", "program": "dft", "energy_above_hull_meV_per_atom": 0, "magnetic_order": "none"}, "notes_on_the_results": {"notes": ["HSE06 wasn't run on this slab, and so gives no band edges, but it gives the crystal a gap of 5.36 eV.", "The remaining notes are on the crystal's structure and ground state.", "Learned potentials relaxed some other structures of this formula and put them higher, and DFT didn't calculate them, so one may still be lower."]}, "run_times": {"this_property": ["The learned potential PET-OMat, first guess at the structure, which DFT may not use (40 atoms): 9 s on 4 vCPUs (AMD EPYC).", "The learned potential PET-OMat, screening and relaxations of candidate slabs, 3 runs: from 80 s (at most 128 atoms, 1 face) to 2.8 min (at most 198 atoms, 4 faces) on 16 vCPUs, summing to 6.5 min.", "r²SCAN relaxation in a fixed cell, 3 runs (4 k-points, cell with vacuum, 4 steps): from 11 min (120 atoms) to 14 min (80 atoms) on 16 vCPUs, summing to 38 min.", "r²SCAN relaxation in a fixed cell (240 atoms, 4 k-points, cell with vacuum, 5 steps): 30 min on 32 vCPUs (AMD EPYC).", "r²SCAN single point, 7 runs: from 34 s (40 atoms, 36 k-points) to 61 min (240 atoms, 4 k-points, cell with vacuum) on 16 vCPUs, summing to 1.7 h.", "r²SCAN single point (40 atoms, 36 k-points): 86 s on 4 vCPUs (AMD EPYC).", "r²SCAN single point with band energies (240 atoms, 4 k-points, bands at 6 k-points, cell with vacuum): 30 min on 32 vCPUs (Intel Xeon).", "r²SCAN single point with band energies (120 atoms, 9 k-points, bands at 20 k-points, cell with vacuum): 73 min on 16 vCPUs (AMD EPYC).", "r²SCAN single point with band energies (40 atoms, 3×3×3 k-mesh, bands at 1 k-point): 34 s on 4 vCPUs (AMD EPYC).", "HSE06 single point (40 atoms, 3×3×3 k-mesh): 1.8 min on 16 vCPUs (AMD EPYC).", "HSE06 single point (80 atoms, 4 k-points, cell with vacuum): 60 min on 32 vCPUs (Intel Xeon).", "Together these used 123 vCPU-hours.", "These runs were for 2 cuts of its faces together."]}}